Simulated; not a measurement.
{"formula": "Mn2Ni", "space_group": "Pnma", "property": "magnetic moments under pressure", "method": {"name": "r²SCAN, from cells of slightly less and more volume with the shape and atoms relaxed, at 0 K", "program": "dft", "known_error": "In our tests of r²SCAN on three strongly magnetic metals, the net moment's fall with pressure was within 12% of the measured one in two of them, but three times too small in YFe₂, and in 29 crystals whose d ln m/d ln V was 1 or more, another meta-GGA found no magnetic order in half, and typically differed by a factor of two in the rest."}, "notes": ["r²SCAN can give V, Cr or Mn moments that are too large, or that the real metal lacks, and may then make it far too soft. In one test, on ten metals in which a third or more of the atoms were of those elements and had at least 1 μB, three bulk moduli were 24 to 43% below the measured ones, and the rest within 18%.", "The remaining notes are on the crystal's structure and ground state.", "r²SCAN can give a metal moments that are too large, or that the real one lacks, and can choose the wrong order.", "r²SCAN's large moments on Mn made several metals' volumes over 5% too large in our tests."], "caution": "The crystal's structure or ground state is in some doubt; see the notes after the results.", "values": {"log_moment_slope_with_log_volume": 0.67, "hydrostatic_bulk_modulus_GPa": 113}, "structure": {"cell": {"a": 5.025, "b": 4.076, "c": 7.577}, "sites": [["Mn", "4c", 0.0826, 0.25, 0.2785], ["Mn", "4c", 0.1528, 0.25, 0.9363], ["Ni", "4c", 0.1539, 0.25, 0.603]], "relaxed_in": "r²SCAN", "starting_structure": "a calculated one from the Alexandria database"}, "ground_state": {"method": "r²SCAN", "program": "dft", "energy_above_hull_meV_per_atom": 41, "magnetic_order": "antiferromagnetic"}, "notes_on_the_results": {"notes": ["With 2% less and more volume (steps of 0.02 in ln V), and the shape and atoms relaxed, in the same magnetic order, the pressure changes by +2.35 and −2.18 GPa, which is a bulk modulus of 113 GPa. Each 1% of volume changes a by 0.27%, b by 0.43% and c by 0.30%.", "The integral of the spin density's size, which is 2.81 μB per atom, changes by −1.37% when squeezed and by +1.30% when stretched, so d ln m/d ln V is 0.67.", "The remaining notes are on the crystal's structure and ground state.", "In its magnetic order, a distortion strains the crystal by up to 0.2% and shifts atoms by up to 0.09 Å, which is averaged out in the structure that is given."]}, "run_times": {"this_property": ["r²SCAN relaxation in a fixed cell, 9 runs (24 atoms, 288 k-points, spin-polarised): from 59 s (2 steps) to 2.2 min (4 steps) on 16 vCPUs (AMD EPYC), summing to 14 min."]}}